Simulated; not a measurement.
{"material": "BaSn₀.₅Ti₀.₅O₃/Y₀.₅Bi₀.₅ScO₃ on Y₀.₅Bi₀.₅ScO₃(001)", "family": "junctions of perovskite oxides", "design": {"substrate": "Y0.5Bi0.5ScO3", "face": "001", "first": "BaSn0.5Ti0.5O3", "second": "Y0.5Bi0.5ScO3"}, "junction": "BaSn₀.₅Ti₀.₅O₃/Y₀.₅Bi₀.₅ScO₃ on Y₀.₅Bi₀.₅ScO₃(001)", "structure": "perovskite", "substrate": "Y₀.₅Bi₀.₅ScO₃", "face": "(001)", "method": {"program": "dft", "version": "0.2.0 for most permittivities and relaxations of superlattices", "settings": "PAW at 520 eV. Each layer is relaxed in r²SCAN as a strained bulk crystal. Its band edges are those of a dielectric-dependent hybrid, which is PBE0 with its share of exact exchange set once to the inverse of the layer's electronic permittivity in r²SCAN. r²SCAN adds the shifts from a finer k-mesh and from spin–orbit coupling. The potentials at the atoms of an r²SCAN superlattice line up the two layers, whose middles are held while the interfaces relax, and the barriers are the mean of its two interfaces'."}, "check_against_measurements": {"summary": "The barrier for holes was compared with five measured junctions (Schafranek et al., 2011; Treske et al., 2015; Baniecki et al., 2017; Kim et al., 2019; Hoffmann et al., 2026), which are too few for a verdict. Two of the five are photoemission values that their authors think 0.3 and 0.4 eV too small, and two more junctions were left out since laboratories disagree. Its mean error was 0.58 eV in a value, more than the measured values' mean size of 0.34 eV, and 0.43 eV in a change between two junctions, which beats predicting no change (0.73 eV) only through one of the five. Two barriers calculated as 1.1 eV were measured as 0.16 and 0.30 eV, and one calculated as −0.54 eV as 0.15 eV. HSE06, which hadn't been chosen beforehand, did better on the same five, with 0.37 eV in a value and 0.16 eV in a change. The barrier for electrons did worse than predicting no change, with a mean error of 1.2 eV on six junctions, whose values were derived from valence offsets and gaps, or from tunnelling fits that their authors call underestimates (Kim et al., 2017 and 2019; Cho et al., 2021). Alloys and the gaps are unchecked.", "properties": {"barrier for holes": {"bar": "missed, with too few cases, an error in a change of 0.43 eV, against a bar of 0.35 and 0.73 for predicting no change, and an error in a value of 0.58 eV, against a bar of 0.17", "least_change_taken_as_resolved": "0.75 eV"}}, "failed": {"barrier for electrons": "an error in a change of 0.83 eV, against a bar of 0.13 and 0.27 for predicting no change"}}, "warnings": "An alloy is one small ordered cell, the interfaces are undoped, and the atoms don't vibrate. Whether a layer could be grown, or would relax its strain, separate or take another structure, is untested. Each bulk layer keeps a centre of inversion, so a ferroelectric is calculated unpolarised. The superlattice's free planes can polarise. In five junctions with a titanate, barring their moves in the plane changed the r²SCAN line-up by up to 0.05 eV. Relaxed in the DFT code's r²SCAN, eleven alloys' lattice constants lay from 0.1% below to 0.8% above the interpolated ones, so an alloy's strains can be out by that much. Two B cations in equal amounts are in rock-salt order, whose gap may be far from a random alloy's. The layers share an AO plane at one interface and a BO₂ plane at the other, and the barriers are the mean of the two. Those planes leave no charge even where the cations' valences differ, so any electron gas is left out.", "definitions": "The barrier for electrons is the second layer's conduction edge less the first's, and that for holes is the first's valence edge less the second's. Of the four methods, the last is the result, and the only one that the check against measurements speaks of. The substrate only sets the lattice in the plane. Strain is positive under tension, against a lattice that in an alloy is interpolated linearly between calculated ones.", "barriers_from_the_first_layer_into_the_second_eV": {"r²SCAN": {"electrons": 1.379, "holes": -1.103}, "HSE06": {"electrons": 1.231, "holes": -1.415}, "dielectric-dependent hybrid": {"electrons": 1.192, "holes": -1.42}, "that hybrid with spin–orbit coupling": {"electrons": 0.583, "holes": -1.418}}, "calculated_alignment": "staggered (type II)", "layers": [{"material": "BaSn₀.₅Ti₀.₅O₃", "is_an_ordered_model_of_an_alloy": true, "strains_along_the_cell_vectors_in_the_plane_percent": [-1.9, -1.9], "principal_strains_in_the_plane_percent": [-1.9, -1.9], "strain_along_the_growth_percent": 1.38, "mean_bonds_A": {"Sn–O": 2.062, "Ti–O": 1.968}, "mean_B_O_B_angles_degrees": {"in the plane": 180.0, "across the plane": 180.0}, "electronic_permittivity_r2scan": 4.83, "share_of_exact_exchange": 0.207, "orbitals_of_the_edges_r2scan": {"valence": {"O 2p": 1.0}, "conduction": {"O 2p": 0.104, "Ti 3d": 0.849, "Ba 5s": 0.005, "Ba 6s": 0.041}}, "gap_eV": {"r²SCAN": 3.468, "HSE06": 4.697, "dielectric-dependent hybrid": 5.033, "that hybrid with spin–orbit coupling": 5.033}, "structure_before_relaxing_A": {"symbols": ["O", "O", "O", "O", "O", "O", "O", "O", "O", "O", "O", "O", "Sn", "Ti", "Ti", "Sn", "Ba", "Ba", "Ba", "Ba"], "cell": [[5.636, 0.0, 0.0], [0.0, 5.636, 0.0], [0.0, 0.0, 8.218921]], "positions": [[1.2681, 1.5499, -0.205464], [4.0861, 1.2681, 0.205464], [1.5499, 4.3679, -0.205464], [4.3679, 4.0861, 0.205464], [0.281812, 0.0, 2.05473], [2.536188, 2.818, 2.05473], [1.2681, 1.5499, 4.314925], [4.0861, 1.2681, 3.903996], [1.5499, 4.3679, 4.314925], [4.3679, 4.0861, 3.903996], [-0.281812, 0.0, 6.164191], [3.099812, 2.818, 6.164191], [0.0, 0.0, 0.0], [2.818, 2.818, 0.0], [0.0, 0.0, 4.10946], [2.818, 2.818, 4.10946], [2.818, 0.0, 2.05473], [0.0, 2.818, 2.05473], [2.818, 0.0, 6.164191], [0.0, 2.818, 6.164191]]}, "structure_after_relaxing_A": {"symbols": ["O", "O", "O", "O", "O", "O", "O", "O", "O", "O", "O", "O", "Sn", "Ti", "Ti", "Sn", "Ba", "Ba", "Ba", "Ba"], "cell": [[5.636, 0.0, 0.0], [0.0, 5.636, 0.0], [-9.3e-05, 0.0, 8.237437]], "positions": [[1.443005, 1.443211, 8.237439], [4.192782, 1.443091, -5e-06], [1.443125, 4.192909, 8.237442], [4.192902, 4.192789, -1e-06], [-4.3e-05, 1.6e-05, 2.103027], [2.817997, 2.818016, 2.015692], [1.374735, 1.374909, 4.118714], [4.261052, 1.374789, 4.11872], [1.374855, 4.261211, 4.118717], [4.261172, 4.261091, 4.118724], [5.63595, -1.6e-05, 6.13441], [2.81791, 2.817984, 6.221746], [0.0, -0.0, 0.0], [2.818, 2.818, 0.0], [-4.6e-05, -0.0, 4.118719], [2.817954, 2.818, 4.118719], [2.817991, 1.4e-05, 2.059366], [-3.7e-05, 2.818014, 2.059353], [2.817916, -1.4e-05, 6.178072], [-5.6e-05, 2.817986, 6.178084]]}}, {"material": "Y₀.₅Bi₀.₅ScO₃", "is_an_ordered_model_of_an_alloy": true, "strains_along_the_cell_vectors_in_the_plane_percent": [0.0, 0.0], "principal_strains_in_the_plane_percent": [-0.0, -0.0], "strain_along_the_growth_percent": -0.07, "mean_bonds_A": {"Sc–O": 2.11}, "mean_B_O_B_angles_degrees": {"in the plane": 142.5, "across the plane": 140.0}, "electronic_permittivity_r2scan": 5.16, "share_of_exact_exchange": 0.194, "orbitals_of_the_edges_r2scan": {"valence": {"O 2p": 0.822, "Bi 6s": 0.172}, "conduction": {"O 2s": 0.056, "O 2p": 0.095, "Sc 4s": 0.007, "Sc 3d": 0.359, "Y 4d": 0.122, "Bi 6p": 0.359}}, "gap_eV": {"r²SCAN": 3.743, "HSE06": 4.513, "dielectric-dependent hybrid": 4.805, "that hybrid with spin–orbit coupling": 4.198}, "structure_before_relaxing_A": {"symbols": ["O", "O", "O", "O", "O", "O", "O", "O", "O", "O", "O", "O", "Sc", "Sc", "Sc", "Sc", "Y", "Bi", "Y", "Bi"], "cell": [[5.636, 0.0, 0.0], [0.0, 5.636, 0.0], [0.0, 0.0, 7.97]], "positions": [[1.2681, 1.5499, -0.199263], [4.0861, 1.2681, 0.199263], [1.5499, 4.3679, -0.199263], [4.3679, 4.0861, 0.199263], [0.281782, 0.0, 1.9925], [2.536218, 2.818, 1.9925], [1.2681, 1.5499, 4.184263], [4.0861, 1.2681, 3.785737], [1.5499, 4.3679, 4.184263], [4.3679, 4.0861, 3.785737], [-0.281782, 0.0, 5.9775], [3.099782, 2.818, 5.9775], [0.0, 0.0, 0.0], [2.818, 2.818, 0.0], [0.0, 0.0, 3.985], [2.818, 2.818, 3.985], [2.818, 0.0, 1.9925], [0.0, 2.818, 1.9925], [2.818, 0.0, 5.9775], [0.0, 2.818, 5.9775]]}, "structure_after_relaxing_A": {"symbols": ["O", "O", "O", "O", "O", "O", "O", "O", "O", "O", "O", "O", "Sc", "Sc", "Sc", "Sc", "Y", "Bi", "Y", "Bi"], "cell": [[5.636, 0.0, 0.0], [0.0, 5.636, 0.0], [0.0, 0.0, 7.964736]], "positions": [[1.123865, 1.694294, 7.437643], [3.861605, 1.060082, 0.471636], [1.774395, 4.575918, 7.4931], [4.512135, 3.941706, 0.527093], [0.709689, 0.172052, 1.991184], [2.164325, 3.122203, 1.991184], [1.123865, 1.694294, 4.509461], [3.861605, 1.060082, 3.510732], [1.774395, 4.575918, 4.454004], [4.512135, 3.941706, 3.455275], [4.926311, -0.172052, 5.973552], [3.471675, 2.513797, 5.973552], [-0.0, 0.0, 0.0], [2.818, 2.818, 0.0], [-0.0, 0.0, 3.982368], [2.818, 2.818, 3.982368], [2.880397, -0.291372, 1.991184], [-0.080219, 2.599285, 1.991184], [2.755603, 0.291372, 5.973552], [0.080219, 3.036715, 5.973552]]}}], "superlattice": {"thicknesses_A": {"BaSn₀.₅Ti₀.₅O₃": 22.7, "Y₀.₅Bi₀.₅ScO₃": 25.9}, "atoms_held": [1, 3, 6, 8, 11, 14, 17, 20, 23, 26, 29, 31, 34, 36, 39, 42, 45, 48, 51, 53, 56, 59, 63, 66, 70, 73, 76, 79, 82, 85, 89, 92, 95, 98, 102, 105, 108, 111, 115, 118], "structure_before_relaxing_A": {"symbols": ["O", "O", "O", "O", "O", "O", "O", "O", "O", "O", "O", "O", "O", "O", "O", "O", "O", "O", "O", "O", "O", "O", "O", "O", "O", "O", "O", "O", "O", "O", "O", "O", "O", "Sn", "Sn", "Sn", "Ti", "Ti", "Ti", "Ti", "Ti", "Sn", "Sn", "Sn", "Ba", "Ba", "Ba", "Ba", "Ba", "Ba", "Ba", "Ba", "Ba", "Ba", "Ba", "O", "O", "O", "O", "O", "O", "O", "O", "O", "O", "O", "O", "O", "O", "O", "O", "O", "O", "O", "O", "O", "O", "O", "O", "O", "O", "O", "O", "O", "O", "O", "O", "O", "O", "O", "O", "O", "O", "O", "Sc", "Sc", "Sc", "Sc", "Sc", "Sc", "Sc", "Sc", "Sc", "Sc", "Sc", "Sc", "Sc", "Y", "Y", "Y", "Bi", "Bi", "Bi", "Y", "Y", "Y", "Y", "Bi", "Bi", "Bi"], "cell": [[5.636, 0.0, 0.0], [0.0, 5.636, 0.0], [-0.000256, 0.0, 48.538344]], "positions": [[1.443098, 1.443211, 2e-06], [1.443005, 1.443211, 8.237439], [1.442912, 1.443211, 16.474876], [4.192689, 1.443091, 8.237432], [4.192596, 1.443091, 16.474869], [1.443218, 4.192909, 5e-06], [1.443125, 4.192909, 8.237442], [1.443032, 4.192909, 16.474879], [4.192809, 4.192789, 8.237436], [4.192716, 4.192789, 16.474873], [5.635957, 1.6e-05, 2.103027], [5.635864, 1.6e-05, 10.340464], [5.635771, 1.6e-05, 18.577901], [2.817997, 2.818016, 2.015692], [2.817904, 2.818016, 10.253129], [2.817811, 2.818016, 18.490566], [1.374735, 1.374909, 4.118714], [1.374642, 1.374909, 12.356151], [1.374549, 1.374909, 20.593588], [4.261052, 1.374789, 4.11872], [4.260959, 1.374789, 12.356157], [4.260866, 1.374789, 20.593594], [1.374855, 4.261211, 4.118717], [1.374762, 4.261211, 12.356154], [1.374669, 4.261211, 20.593591], [4.261172, 4.261091, 4.118724], [4.261079, 4.261091, 12.356161], [4.260986, 4.261091, 20.593598], [5.63595, 5.635984, 6.13441], [5.635857, 5.635984, 14.371847], [2.81791, 2.817984, 6.221746], [2.817817, 2.817984, 14.459183], [2.817724, 2.817984, 22.69662], [-0.0, 0.0, -0.0], [5.635907, 0.0, 8.237437], [5.635814, 0.0, 16.474874], [2.817907, 2.818, 8.237437], [2.817814, 2.818, 16.474874], [5.635954, 0.0, 4.118719], [5.635861, 0.0, 12.356156], [5.635768, 0.0, 20.593593], [2.817954, 2.818, 4.118719], [2.817861, 2.818, 12.356156], [2.817768, 2.818, 20.593593], [2.817991, 1.4e-05, 2.059366], [2.817898, 1.4e-05, 10.296803], [2.817805, 1.4e-05, 18.53424], [5.635963, 2.818014, 2.059353], [5.63587, 2.818014, 10.29679], [5.635777, 2.818014, 18.534227], [2.817916, 5.635986, 6.178072], [2.817823, 5.635986, 14.415509], [5.635944, 2.817986, 6.178084], [5.635851, 2.817986, 14.415521], [5.635758, 2.817986, 22.652958], [1.123609, 1.694294, 24.117043], [1.123609, 1.694294, 32.081779], [1.123609, 1.694294, 40.046515], [3.861349, 1.060082, 25.115772], [3.861349, 1.060082, 33.080508], [3.861349, 1.060082, 41.045244], [3.861605, 1.060082, 0.471636], [1.774139, 4.575918, 24.1725], [1.774139, 4.575918, 32.137236], [1.774139, 4.575918, 40.101972], [4.511879, 3.941706, 25.171229], [4.511879, 3.941706, 33.135965], [4.511879, 3.941706, 41.100701], [4.512135, 3.941706, 0.527093], [0.709433, 0.172052, 26.63532], [0.709433, 0.172052, 34.600056], [0.709433, 0.172052, 42.564792], [2.164069, 3.122203, 26.63532], [2.164069, 3.122203, 34.600056], [2.164069, 3.122203, 42.564792], [1.123609, 1.694294, 29.153597], [1.123609, 1.694294, 37.118333], [1.123609, 1.694294, 45.083069], [3.861349, 1.060082, 28.154868], [3.861349, 1.060082, 36.119604], [3.861349, 1.060082, 44.08434], [1.774139, 4.575918, 29.09814], [1.774139, 4.575918, 37.062876], [1.774139, 4.575918, 45.027612], [4.511879, 3.941706, 28.099411], [4.511879, 3.941706, 36.064147], [4.511879, 3.941706, 44.028883], [4.926055, 5.463948, 22.652952], [4.926055, 5.463948, 30.617688], [4.926055, 5.463948, 38.582424], [4.926055, 5.463948, 46.54716], [3.471419, 2.513797, 30.617688], [3.471419, 2.513797, 38.582424], [3.471419, 2.513797, 46.54716], [5.635744, 0.0, 24.644136], [5.635744, 0.0, 32.608872], [5.635744, 0.0, 40.573608], [2.817744, 2.818, 24.644136], [2.817744, 2.818, 32.608872], [2.817744, 2.818, 40.573608], [2.818, 2.818, 0.0], [5.635744, 0.0, 28.626504], [5.635744, 0.0, 36.59124], [5.635744, 0.0, 44.555976], [2.817744, 2.818, 28.626504], [2.817744, 2.818, 36.59124], [2.817744, 2.818, 44.555976], [2.880141, 5.344628, 26.63532], [2.880141, 5.344628, 34.600056], [2.880141, 5.344628, 42.564792], [5.555525, 2.599285, 26.63532], [5.555525, 2.599285, 34.600056], [5.555525, 2.599285, 42.564792], [2.755347, 0.291372, 22.652952], [2.755347, 0.291372, 30.617688], [2.755347, 0.291372, 38.582424], [2.755347, 0.291372, 46.54716], [0.079963, 3.036715, 30.617688], [0.079963, 3.036715, 38.582424], [0.079963, 3.036715, 46.54716]]}, "structure_after_relaxing_A": {"symbols": ["O", "O", "O", "O", "O", "O", "O", "O", "O", "O", "O", "O", "O", "O", "O", "O", "O", "O", "O", "O", "O", "O", "O", "O", "O", "O", "O", "O", "O", "O", "O", "O", "O", "Sn", "Sn", "Sn", "Ti", "Ti", "Ti", "Ti", "Ti", "Sn", "Sn", "Sn", "Ba", "Ba", "Ba", "Ba", "Ba", "Ba", "Ba", "Ba", "Ba", "Ba", "Ba", "O", "O", "O", "O", "O", "O", "O", "O", "O", "O", "O", "O", "O", "O", "O", "O", "O", "O", "O", "O", "O", "O", "O", "O", "O", "O", "O", "O", "O", "O", "O", "O", "O", "O", "O", "O", "O", "O", "O", "Sc", "Sc", "Sc", "Sc", "Sc", "Sc", "Sc", "Sc", "Sc", "Sc", "Sc", "Sc", "Sc", "Y", "Y", "Y", "Bi", "Bi", "Bi", "Y", "Y", "Y", "Y", "Bi", "Bi", "Bi"], "cell": [[5.636, 0.0, 0.0], [0.0, 5.636, 0.0], [-0.000256, 0.0, 48.538344]], "positions": [[1.138304, 1.657241, -0.420336], [1.443005, 1.443211, 8.237439], [1.422861, 1.457147, 16.470638], [4.192689, 1.443091, 8.237432], [4.172325, 1.433783, 16.480476], [1.679368, 4.576383, -0.43312], [1.443125, 4.192909, 8.237442], [1.449595, 4.201998, 16.448171], [4.192809, 4.192789, 8.237436], [4.19444, 4.177194, 16.480604], [5.746688, 0.007831, 2.090991], [5.635864, 1.6e-05, 10.340464], [5.648317, -0.031802, 18.571929], [2.702328, 2.831742, 2.079174], [2.817904, 2.818016, 10.253129], [2.766988, 2.826351, 18.501482], [1.387314, 1.339052, 4.191037], [1.374642, 1.374909, 12.356151], [1.52728, 1.180038, 20.742884], [4.269399, 1.368814, 4.114759], [4.260959, 1.374789, 12.356157], [4.373086, 1.486794, 20.456507], [1.345015, 4.232414, 4.19243], [1.374762, 4.261211, 12.356154], [1.225183, 4.141203, 20.643958], [4.251494, 4.261559, 4.113775], [4.261079, 4.261091, 12.356161], [4.018609, 4.440923, 20.698015], [5.615417, 5.630267, 6.149379], [5.635857, 5.635984, 14.371847], [2.830229, 2.814011, 6.237173], [2.817817, 2.817984, 14.459183], [2.979459, 2.481727, 22.594849], [-0.048549, 0.026766, -0.047128], [5.635907, 0.0, 8.237437], [5.628197, -0.001411, 16.478458], [2.817907, 2.818, 8.237437], [2.803613, 2.819767, 16.456139], [5.65396, -0.015755, 4.141614], [5.635861, 0.0, 12.356156], [5.614258, 0.021818, 20.636524], [2.810156, 2.805789, 4.139187], [2.817861, 2.818, 12.356156], [2.801689, 2.820304, 20.583497], [2.823953, -0.030609, 2.120864], [2.817898, 1.4e-05, 10.296803], [2.805872, 0.001549, 18.539948], [5.625782, 2.772794, 2.138939], [5.63587, 2.818014, 10.29679], [5.620111, 2.825199, 18.498733], [2.820935, 5.629169, 6.191194], [2.817823, 5.635986, 14.415509], [5.631825, 2.810535, 6.19329], [5.635851, 2.817986, 14.415521], [5.652221, 2.889643, 22.621178], [1.068147, 1.794832, 24.578579], [1.123609, 1.694294, 32.081779], [1.133151, 1.691967, 40.034361], [3.894895, 1.013158, 24.852676], [3.861349, 1.060082, 33.080508], [3.877695, 1.080385, 41.04908], [3.896515, 1.092333, 0.101971], [1.918009, 4.654879, 24.118634], [1.774139, 4.575918, 32.137236], [1.768807, 4.573678, 40.083563], [4.569363, 3.944309, 25.089233], [4.511879, 3.941706, 33.135965], [4.499161, 3.964005, 41.10707], [4.584182, 3.909781, 0.102739], [0.758774, 0.098984, 26.663596], [0.709433, 0.172052, 34.600056], [0.736117, 0.178183, 42.531582], [2.221523, 3.183249, 26.640223], [2.164069, 3.122203, 34.600056], [2.158408, 3.13742, 42.540829], [1.158528, 1.6893, 29.144307], [1.123609, 1.694294, 37.118333], [1.169011, 1.670731, 45.087706], [3.880967, 1.087413, 28.092498], [3.861349, 1.060082, 36.119604], [3.895107, 1.079478, 44.074156], [1.732228, 4.534686, 29.171699], [1.774139, 4.575918, 37.062876], [1.818062, 4.611635, 44.98454], [4.48097, 4.010524, 28.057973], [4.511879, 3.941706, 36.064147], [4.53585, 3.946359, 44.031774], [5.310807, 5.688818, 22.55588], [4.920882, 5.474775, 30.618258], [4.926055, 5.463948, 38.582424], [4.996442, 5.464595, 46.477418], [3.479864, 2.513671, 30.616705], [3.471419, 2.513797, 38.582424], [3.405776, 2.577433, 46.483502], [5.806139, -0.013471, 24.694408], [5.635744, 0.0, 32.608872], [5.64386, 0.007533, 40.557417], [2.806679, 2.805879, 24.67514], [2.817744, 2.818, 32.608872], [2.811674, 2.826364, 40.56231], [2.863275, 2.860974, -0.024497], [5.641545, 0.002859, 28.637981], [5.635744, 0.0, 36.59124], [5.697803, 0.020554, 44.489928], [2.875523, 2.844007, 28.639651], [2.817744, 2.818, 36.59124], [2.778936, 2.831639, 44.512611], [2.990563, 5.359505, 26.576088], [2.880141, 5.344628, 34.600056], [2.905253, 5.354034, 42.562476], [5.684932, 2.603179, 26.583994], [5.555525, 2.599285, 34.600056], [5.5306, 2.610587, 42.550255], [3.047003, 0.212609, 22.65694], [2.750368, 0.296914, 30.624707], [2.755347, 0.291372, 38.582424], [2.763971, 0.345695, 46.502503], [0.129241, 3.048846, 30.599828], [0.079963, 3.036715, 38.582424], [-0.036525, 3.080911, 46.562101]]}}, "run_times": ["r²SCAN relaxation of a strained layer in the DFT code, 4 runs (20 atoms): 39 to 90 s each on 16 vCPUs (AMD EPYC, Intel Xeon).", "r²SCAN bands and permittivity of a strained layer in the DFT code (20 atoms): 554 s on 16 vCPUs (Intel Xeon).", "r²SCAN, HSE06, dielectric-dependent hybrid and spin–orbit levels of a strained layer in the DFT code, 2 runs (20 atoms): 180 to 204 s each on 16 vCPUs (Intel Xeon).", "r²SCAN bands and permittivity of a strained layer in the DFT code (20 atoms): 162 s on 16 vCPUs (Intel Xeon).", "r²SCAN relaxation of the superlattice (120 atoms): 369 s on 16 vCPUs (Intel Xeon)."]}